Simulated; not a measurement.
{"formula": "MnF4", "space_group": "P2_1/c", "property": "electric field gradients and quadrupole couplings", "method": {"name": "r²SCAN+U+rVV10 (U = 1.7 eV on Mn)", "program": "dft", "known_error": "In our tests on 74 crystals, none a known magnet or with a U, 83 quadrupole couplings lay typically 10% from the measured ones, but small ones can be far off, and in four salts with nearly degenerate d orbitals Fe's Mössbauer splittings were mostly 1.6 to 3 times too large."}, "notes": ["The gradients are for atoms at rest. Vzz is the tensor's principal value of largest size. A coupling is the size of eQVzz/h, for the isotope's tabulated quadrupole moment Q (Stone, IAEA, INDC(NDS)-0833, 2021). A site's number counts its element's sites in the structure's order.", "The gradients are those of the magnetic state, whose order, uneven filling of the orbitals or slight distortion can give a site a gradient or an asymmetry that the structure's symmetry forbids. Where it makes a site's atoms differ, the largest is given. An NQR line leaves out the hyperfine field of that order, which would split it.", "The remaining notes are on the crystal's structure and ground state.", "In our tests on five chlorides and bromides, the gap in r²SCAN with a U was up to 1.5 eV too narrow. We have tested no fluoride, whose gap may be several eV too narrow.", "r²SCAN+U+rVV10 can choose the wrong magnetic order, or give one to a crystal that really has none."], "caution": "Some of these results are doubtful; see the notes after them.", "structure": {"cell": {"a": 5.308, "b": 4.704, "c": 9.39, "beta": 93.54}, "sites": [["Mn", "4e", 0.1422, 0.0254, 0.3706], ["F", "4e", 0.0613, 0.207, 0.2003], ["F", "4e", 0.163, 0.6566, 0.0463], ["F", "4e", 0.2988, 0.1838, 0.9391], ["F", "4e", 0.402, 0.6344, 0.8087]], "relaxed_in": "r²SCAN+U+rVV10 (U = 1.7 eV on Mn)", "starting_structure": "a guess, made by putting other elements into another crystal's structure, and relaxing or resizing it with learned potentials"}, "values": {"sites": {"Mn": {"Vzz_1e21_V_per_m2": 3.75, "asymmetry": 0.41, "Vzz_axis": "towards a neighbouring F", "isotope": "55Mn", "quadrupole_coupling_size_MHz": 29.9, "highest_NQR_line_MHz": 8.7}, "F1": {"Vzz_1e21_V_per_m2": 15.9, "asymmetry": 0.33}, "F2": {"Vzz_1e21_V_per_m2": -12.0, "asymmetry": 0.89}, "F3": {"Vzz_1e21_V_per_m2": 18.6, "asymmetry": 0.05}, "F4": {"Vzz_1e21_V_per_m2": 17.9, "asymmetry": 0.09}}}, "ground_state": {"method": "r²SCAN+U+rVV10", "program": "dft", "energy_above_hull_meV_per_atom": 17, "magnetic_order": "antiferromagnetic"}, "notes_on_the_results": {"notes": ["By Löwdin's projections, Mn's d orbitals hold 4.79 electrons, and dxy + dx²−y² − (dxz + dyz)/2 − dz² is +0.10, with z along the axis of Vzz. These counts move charge from anions to cations, so they compare only between sites with like neighbours, and to about 0.03 electron. A positive imbalance makes Vzz more positive, but uneven p orbitals, which aren't counted, often outweigh it.", "Where the asymmetry is near 1, Vzz's sign and axis say little.", "The remaining notes are on the crystal's structure and ground state.", "The crystal's relaxation moved far from the starting structure.", "The crystal lies 17 meV per atom above another structure of this formula, one from the Materials Project in space group I4_1/a."]}, "run_times": {"this_property": ["r²SCAN+U+rVV10 single point with electric field gradients (40 atoms, 80 k-points, spin-polarised): 75 s on 16 vCPUs (AMD EPYC).", "r²SCAN+U+rVV10 single point (40 atoms, 80 k-points, spin-polarised): 74 s on 16 vCPUs (AMD EPYC).", "Together these used 40 vCPU-minutes."]}}